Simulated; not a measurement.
{"formula": "Cd6TiO8", "space_group": "Fm-3m", "property": "orbital make-up of the electronic states", "method": {"name": "r²SCAN, with Löwdin's projections of the states", "program": "our DFT code", "known_error": "In our tests on 61 crystals, our DFT code and VASP agreed within 0.05 eV on a centre and 1 point on a share nine times in ten, but another choice of orbitals often changes a share by 10 to 60% of itself, and typically moves a centre by 0.1 eV, or by 0.3 for an early metal's d and 0.7 for a metal's p."}, "notes": ["Our DFT code projects the states on free atoms' orbitals, made orthogonal by Löwdin's method, and our own script averages over energy, so counts and shares are approximate.", "A shell's centre is the mean energy of the middle 80% of its filled states, over all its element's atoms, and its marks are the means around their 10% and 90% points. Its count includes its share of the bonds, so a formally empty shell has one too.", "What a shell has below the lowest energy that is counted, as in the 2s bands of N, O and F, is left out, so its count can be short.", "In our tests against measurement (in arXiv:1505.05245 and arXiv:2007.11150), r²SCAN put the d states of Zn and Cd 1.6 to 3.2 eV too high.", "Energies are from the valence-band top, and states are counted down to −12 eV, or −17 for Cd 4d. A shell may have gaps between its marks, so its centre is a mean and needn't be a level. Weight in a distant band can pull a mark far out, and the centre too.", "The shares of the highest filled and the lowest empty state are means over any states that are degenerate with them. Those within 0.3 eV can differ, since a flatter band nearby can outweigh that state."], "caution": "Some of these results are doubtful; see the notes after them.", "values": {"filled_shells": {"Cd 4d": {"electrons_per_atom": 9.9, "centre_eV": -6.94, "lower_mark_eV": -7.5, "upper_mark_eV": -5.5}, "Ti 3d": {"electrons_per_atom": 1.9, "centre_eV": -3.41, "lower_mark_eV": -5.5, "upper_mark_eV": -1.9}, "O 2p": {"electrons_per_atom": 5.2, "centre_eV": -2.39, "lower_mark_eV": -5.6, "upper_mark_eV": -0.7}}, "shares_within_0.3_eV_of_the_valence_band_top_percent": {"O 2p": 87, "Cd 4d": 11, "the rest": 1}, "shares_within_0.3_eV_of_the_conduction_band_bottom_percent": {"O 2p": 11, "the rest": 89}, "shares_of_the_highest_filled_state_percent": {"O 2p": 88, "Cd 4d": 12, "the rest": 1}, "shares_of_the_lowest_empty_state_percent": {"O 2p": 5, "the rest": 95}}, "structure": {"cell": {"a": 9.302}, "sites": [["Cd", "24d", 0, 0.25, 0.25], ["Ti", "4a", 0, 0, 0], ["O", "8c", 0.25, 0.25, 0.25], ["O", "24e", 0.2144, 0, 0]], "relaxed_in": "r²SCAN", "starting_structure": "a calculated one from the Alexandria database"}, "ground_state": {"method": "r²SCAN", "program": "our DFT code", "energy_above_hull_meV_per_atom": 52, "magnetic_order": "none"}, "notes_on_the_results": {"notes": ["The rest of the states lies in shells that aren't named, such as most elements' outer s, or in no orbital, as between the atoms. At the conduction-band bottom it is so large that the named shells are a poor description. Most metals' empty p shells aren't projected on, so their neighbours' counts and shares take in part of that weight.", "The remaining notes are on the crystal's structure and ground state.", "At its size, the gap in r²SCAN is typically 20 to 40% too narrow, by our tests, and can be under half the real one."]}, "run_times": {"this_property": ["Our DFT code, r²SCAN single point with density of states (15 atoms, 6×6×6 k-mesh, 11×11×11 k-mesh for the density of states): 17 s on 16 vCPUs (Intel Xeon)."]}}